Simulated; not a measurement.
{"formula": "K2SnTeO6", "space_group": "R3", "property": "relaxed structure and formation energy", "method": {"name": "r²SCAN", "program": "dft", "known_error": "On oxides and halides in our tests, it missed measured formation enthalpies by 0.07 eV per atom and volumes by 1% on average. Its competing phases and elements may have used any of our builds. Put on one zero, their energies agreed within 0.13 meV per atom in nine of ten, but about one magnetic run in fifty ended in another state."}, "notes": ["A learned potential took the relaxation's first steps, and DFT finished it. No distortion of lower symmetry was looked for, except any that an order of spins or orbitals brings, so the crystal may be unstable against one.", "The values with spin–orbit coupling rest on a further run, with no atom moved. All the others leave it out.", "The hull is built from a list of measured and predicted phases of these elements, in the same method. Most of those were relaxed by a learned potential and then loosely by DFT, which in a few left the potential's cell as it was.", "A label such as K1 counts that element's sites, in the structure's order.", "The formation energy is relative to bcc K, grey Sn, trigonal Te and O₂ molecules.", "The gap in r²SCAN is typically 20 to 30% too narrow, by our tests."], "structure": {"cell": {"a": 5.428, "c": 18.218}, "sites": [["K", "3a", 0, 0, 0], ["K", "3a", 0, 0, 0.2832], ["Sn", "3a", 0, 0, 0.4773], ["Te", "3a", 0, 0, 0.8046], ["O", "9b", 0.0699, 0.3572, 0.5355], ["O", "9b", 0.072, 0.7258, 0.4113]], "relaxed_in": "r²SCAN", "before_relaxation": {"source": "a guess, made by putting other elements into another crystal's structure, and relaxing or resizing it with learned potentials", "space_group": "R3", "cell": {"a": 5.439, "c": 18.238}, "sites": [["K", "3a", 0, 0, 0], ["K", "3a", 0, 0, 0.2825], ["Sn", "3a", 0, 0, 0.4772], ["Te", "3a", 0, 0, 0.8046], ["O", "9b", 0.07, 0.3561, 0.5357], ["O", "9b", 0.0701, 0.7251, 0.4113]]}}, "values": {"formation_energy_eV_per_atom": -1.674, "energy_above_hull_meV_per_atom": 6, "cohesive_energy_eV_per_atom": 4.1, "band_gap_eV": 3.33, "gap_is_direct": false, "least_direct_gap_eV": 3.45, "density_g_per_cm3": 4.51, "volume_Å3_per_atom": 15.5, "magnetic_order": "none", "formation_energy_with_spin_orbit_eV_per_atom": -1.665, "band_gap_with_spin_orbit_eV": 3.33, "least_direct_gap_with_spin_orbit_eV": 3.45, "dimensions_of_bonding": 3, "is_polar": true, "nearest_neighbours_Å": {"Te–O": 1.94, "Sn–O": 2.07, "K–O": 2.59}, "neighbours": {"K1": "6 O (3 at 2.59 and 3 at 2.86 Å) [3 more O at 3.56 Å]", "K2": "6 O (3 at 2.59 and 3 at 2.90 Å)", "Sn": "6 O (3 at 2.07 and 3 at 2.10 Å) [SnO₆ octahedron, angles 75 to 101°]", "Te": "6 O (3 at 1.94 and 3 at 1.96 Å) [TeO₆ octahedron, angles 81 to 101°]", "O1": "1 Te at 1.96 Å, 1 Sn at 2.07 Å (Te–O–Sn 102°) and 2 K at 2.59 and 2.86 Å", "O2": "1 Te at 1.94 Å, 1 Sn at 2.10 Å (Te–O–Sn 102°) and 2 K at 2.59 and 2.90 Å"}, "shortest_distances_of_other_pairs_Å": {"K–K": 3.26, "K–Sn": 3.54}, "lowest_mixture_of_other_formulas": [{"formula": "K2TeO4", "space_group": "C2/c", "share_of_atoms": 0.7, "formation_energy_eV_per_atom": -1.558, "structure_is_from": "our own calculations"}, {"formula": "SnO2", "space_group": "P4_2/mnm", "share_of_atoms": 0.3, "formation_energy_eV_per_atom": -1.869, "structure_is_from": "the Materials Project"}], "energy_above_that_mixture_meV_per_atom": -22}, "notes_on_the_results": {"notes": ["Through its 6 O, Sn shares edges with 3 Te. Through its 6 O, Te shares edges with 3 Sn. That count leaves out K.", "The crystal lies 6 meV per atom above another structure of this formula, one from our own calculations in space group P-31c. That structure has a formation energy of −1.680 eV per atom and 15.6 Å³ per atom, and is listed with 20 atoms in its primitive cell. On its own mesh of k-points, that structure's gap is 3.3 eV in r²SCAN.", "The relaxed crystal is itself among the listed phases, one built by analogy with a form of K₂GeTeO₆.", "No moments survive from a start with parallel spins.", "The band gap is indirect, from a point near k = (0.22, 0.22, 0.67) to Γ. The least direct gap lies at Γ. Here k is in the reciprocal axes of the conventional cell."]}, "run_times": {"relaxation_and_ground_state": ["The learned potential PET-MAD, first guess at the structure, which DFT may not use (10 atoms): 23 s on 4 vCPUs (AMD EPYC).", "r²SCAN single point, 3 runs (10 atoms): from 8 s (50 k-points) to 15 s (81 k-points, spin-polarised) on 4 vCPUs (Intel Xeon), summing to 37 s.", "r²SCAN relaxation (10 atoms, 81 k-points, 5 steps): 16 s on 4 vCPUs (Intel Xeon).", "r²SCAN single point with band energies, 2 runs (10 atoms, 81 k-points): 18 s (bands at 45 k-points) and 21 s (bands at 89 k-points) on 4 vCPUs (Intel Xeon).", "r²SCAN+SOC single point with band energies (10 atoms, 50 k-points, bands at 11 k-points): 14 s on 16 vCPUs (Intel Xeon).", "Together these used 11 vCPU-minutes."]}}